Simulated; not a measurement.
{"material": "amorphous Er₀.₅Mg₀.₅O₀.₉₁N₀.₂₃ on monolayer WSe₂", "family": "amorphous insulators on monolayer channels", "design": {"channel": "WSe2", "host": "Er", "guest": "Mg", "share": 0.5, "nitrogen": 0.2}, "what": "one periodic stack of amorphous Er₀.₅Mg₀.₅O₀.₉₁N₀.₂₃ and monolayer WSe₂, with two interfaces", "formula": "Er31Mg31W12H8N15O59Se24", "method": "A stack is periodic, with one perfect trigonal prismatic sheet of 12 formula units between the two faces of a film of the insulator. The film was melted and quenched alone by the learned potential PET-MAD, with every mass set to 25 u, and four hydrogens on each face, which extra anions balance (two H₂O in an oxide). Restraints kept it within 21 Å, the anions apart, and each hydrogen on an anion near its face. That potential, with D3's dispersion, laid the sheet on the film and set the stack's height. Then r²SCAN+rVV10 relaxed its atoms for up to about eight steps at Γ, and r²SCAN at one other k-point lined up the sheet and the film's middle by the potentials at their atoms. The insulator's edges are medians over 6 cells of the glass alone, which PET-MAD quenched and r²SCAN relaxed. They are from PBE0 with 1/ε∞ of exact exchange, in one snapshot of PET-MAD's zero-point and 300 K vibrations. The sheet is cut from the 2H crystal, as r²SCAN+rVV10 relaxes that. Its edges are the free sheet's in HSE06, each moved as spin–orbit coupling moves r²SCAN's. The code is our DFT code, but for the crystal, the spin–orbit shifts and the glass's ε∞, which are VASP's.", "check_against_measurements": {"summary": "This method failed its check, against 20 barriers for holes by photoemission on MoS₂ and WS₂ of one or more layers. A change of insulator was 1.31 eV off (root mean square), where 0.5 was allowed and predicting no change gives 1.28. The values were 1.0 eV off, and the worst, one each of TiO₂ and ZnO, 2.5 eV. Three changes of channel on silica were 0.95 eV off, against 0.57. Six conduction edges by internal photoemission were from 0.4 eV too low to 1.4 eV too high. These figures are from before hydrogen was tethered to the anions in the melt. The channel's gap, which the barrier for electrons subtracts, is unchecked, as are the density, the permittivity and the bonds.", "properties": {}}, "known_limit": "Where our DFT code holds a lanthanide's 4f shell in the core, it uses pslibrary's PAW files with an added f projector. That projector was set by agreement with VASP, so a repeat in VASP isn't wholly independent.", "caveats": ["The barriers rest on the dipoles of the film's faces, which the potential and the assumed amount of hydrogen set, and the standard errors leave that out. The potential feels no long-range field, and nothing keeps a film unpolarised. So a stack's barriers are for the film's middle, between faces whose own can differ by 2 eV. An insulator that is grown on a sheet may meet it quite differently, and its screening of the sheet's gap isn't included.", "A stack has a gap if r²SCAN gives it over 0.3 eV at its one k-point. The others are averaged in, and the mean is unsound if they are the majority.", "The learned potential treated Er as Y. DFT has Er with its 4f shell in the core, so the edges leave out any 4f levels.", "By our own rule, a cell is partly crystallised if its cations' strongest Bragg peak is over half a perfect crystal's. Glassy ones have 0.15 to 0.4 of it, and some lie between.", "The hybrid's gaps of these glasses can miss those of real films by about 2 eV either way. Silica's is 9.9 eV against a measured 8.9 (Afanas'ev and Stesmans, 2000).", "The quick quench leaves defects in some films, such as molecules of water, or silicon with under four anions."], "this_stack": {"electron_barrier_ev": 2.348, "hole_barrier_ev": -0.248, "r2scan_gap_at_one_k_point_ev": 0.466}, "mean_of_all_stacks": {"electron_barrier_ev": 2.204, "hole_barrier_ev": -0.1, "percent_with_a_gap": 87.5}, "partly_crystallised": false, "strongest_bragg_peak_of_the_cations": 0.172, "closest_pair_across_without_hydrogen": {"atoms": "Se–Mg", "angstrom": 2.79}, "hydrogens_on_no_anion": 0, "oxygens_with_two_or_more_hydrogens": 0, "quench_ps": 15.6, "structure_from_learned_potential": {"lattice_angstrom": [[11.424, 0.0, 0.0], [-5.712, 9.894, 0.0], [0.0, 0.0, 25.655]], "sites_fractional": [["W", 0.1588, 0.7153, 0.0518], ["Se", 0.824, 0.3812, 0.9872], ["Se", 0.8247, 0.3818, 0.1173], ["W", 0.3245, 0.0477, 0.0517], ["Se", 0.9907, 0.7131, 0.9867], ["Se", 0.9919, 0.7162, 0.1155], ["W", 0.1561, 0.2136, 0.0515], ["Se", 0.821, 0.8803, 0.9861], ["Se", 0.823, 0.884, 0.1129], ["W", 0.3243, 0.5485, 0.052], ["Se", 0.992, 0.2165, 0.9857], ["Se", 0.9908, 0.2147, 0.1168], ["W", 0.4873, 0.8785, 0.0522], ["Se", 0.1571, 0.5479, 0.9875], ["Se", 0.1575, 0.5481, 0.1169], ["W", 0.4917, 0.3806, 0.0523], ["Se", 0.1584, 0.0482, 0.986], ["Se", 0.1567, 0.0468, 0.1156], ["W", 0.6542, 0.7123, 0.0514], ["Se", 0.3252, 0.3807, 0.9879], ["Se", 0.3237, 0.3807, 0.116], ["W", 0.8256, 0.0518, 0.0505], ["Se", 0.4892, 0.7137, 0.9864], ["Se", 0.49, 0.7139, 0.1172], ["W", 0.6567, 0.2174, 0.0526], ["Se", 0.3238, 0.881, 0.9867], ["Se", 0.3235, 0.8814, 0.117], ["W", 0.8234, 0.5471, 0.0522], ["Se", 0.491, 0.2147, 0.987], ["Se", 0.489, 0.2137, 0.1178], ["W", 0.9912, 0.882, 0.0503], ["Se", 0.6573, 0.5465, 0.9868], ["Se", 0.657, 0.548, 0.1169], ["W", 0.9904, 0.381, 0.052], ["Se", 0.6535, 0.0483, 0.9893], ["Se", 0.6572, 0.0486, 0.1153], ["O", 0.9603, 0.5199, 0.8285], ["O", 0.5252, 0.698, 0.8284], ["Mg", 0.1765, 0.8751, 0.6116], ["O", 0.9988, 0.8527, 0.4082], ["O", 0.6286, 0.2133, 0.7732], ["Er", 0.0554, 0.3312, 0.6509], ["N", 0.4931, 0.4508, 0.5058], ["O", 0.4353, 0.4855, 0.3904], ["N", 0.5155, 0.3829, 0.7222], ["O", 0.108, 0.8144, 0.3063], ["Er", 0.8135, 0.4225, 0.4479], ["Er", 0.5196, 0.7918, 0.509], ["Er", 0.0859, 0.5993, 0.2917], ["Mg", 0.804, 0.0941, 0.6161], ["Er", 0.7384, 0.3399, 0.7004], ["Mg", 0.9897, 0.5811, 0.657], ["O", 0.7894, 0.4739, 0.6287], ["Er", 0.3517, 0.2299, 0.5278], ["N", 0.0146, 0.0408, 0.2508], ["Mg", 0.8615, 0.076, 0.7286], ["N", 0.6525, 0.9238, 0.2372], ["O", 0.9533, 0.4921, 0.7248], ["Er", 0.3412, 0.7015, 0.6738], ["O", 0.2068, 0.2776, 0.4882], ["N", 0.5149, 0.6472, 0.7086], ["O", 0.7806, 0.5277, 0.514], ["Mg", 0.5399, 0.3911, 0.3899], ["Er", 0.0319, 0.0427, 0.5965], ["Er", 0.5303, 0.1061, 0.4737], ["N", 0.2966, 0.7256, 0.2495], ["Er", 0.9777, 0.9774, 0.3356], ["Mg", 0.3303, 0.5696, 0.8348], ["Mg", 0.7551, 0.3894, 0.3092], ["O", 0.8017, 0.7754, 0.8041], ["O", 0.0678, 0.3846, 0.29], ["Mg", 0.5276, 0.789, 0.7617], ["O", 0.8047, 0.2167, 0.4483], ["O", 0.1353, 0.3713, 0.4002], ["O", 0.8587, 0.073, 0.3462], ["Mg", 0.9913, 0.9023, 0.8174], ["Er", 0.6249, 0.5835, 0.7804], ["O", 0.4897, 0.3782, 0.6087], ["Mg", 0.6689, 0.5945, 0.4762], ["Er", 0.2973, 0.4713, 0.3262], ["N", 0.8572, 0.9593, 0.6593], ["O", 0.3658, 0.8131, 0.754], ["Mg", 0.2275, 0.8673, 0.7349], ["O", 0.5863, 0.8638, 0.3499], ["N", 0.2898, 0.3488, 0.2528], ["Er", 0.1554, 0.5808, 0.423], ["Er", 0.7434, 0.9993, 0.4209], ["O", 0.7829, 0.6038, 0.7258], ["O", 0.2381, 0.7983, 0.432], ["Er", 0.001, 0.2634, 0.497], ["O", 0.6831, 0.6477, 0.6043], ["Mg", 0.4658, 0.2565, 0.7838], ["Mg", 0.6494, 0.3938, 0.5674], ["O", 0.653, 0.9627, 0.5704], ["Er", 0.2006, 0.6194, 0.5511], ["N", 0.2454, 0.0737, 0.5945], ["O", 0.559, 0.1653, 0.6615], ["Mg", 0.3519, 0.4608, 0.4618], ["O", 0.005, 0.7673, 0.6502], ["O", 0.5216, 0.6159, 0.2921], ["O", 0.9577, 0.0121, 0.8662], ["O", 0.5946, 0.2657, 0.4182], ["Er", 0.3333, 0.1964, 0.2837], ["Mg", 0.4895, 0.7634, 0.2718], ["Mg", 0.1474, 0.2029, 0.4178], ["O", 0.548, 0.9105, 0.6687], ["Mg", 0.2293, 0.8758, 0.5009], ["N", 0.946, 0.5046, 0.3731], ["Er", 0.9393, 0.2942, 0.3575], ["O", 0.5552, 0.1994, 0.5473], ["O", 0.3741, 0.8656, 0.5384], ["O", 0.9391, 0.2407, 0.7883], ["Mg", 0.91, 0.8928, 0.4671], ["O", 0.5595, 0.4108, 0.8356], ["Er", 0.6204, 0.6902, 0.372], ["Er", 0.734, 0.8949, 0.85], ["N", 0.1463, 0.5497, 0.6337], ["O", 0.2811, 0.65, 0.3515], ["O", 0.7202, 0.0769, 0.874], ["O", 0.535, 0.9333, 0.4458], ["O", 0.7272, 0.2083, 0.3214], ["O", 0.2698, 0.2574, 0.7934], ["O", 0.2003, 0.4169, 0.8768], ["O", 0.8073, 0.7487, 0.3249], ["Mg", 0.4922, 0.5326, 0.5749], ["O", 0.3175, 0.0618, 0.4688], ["Mg", 0.8273, 0.9354, 0.2181], ["O", 0.8423, 0.7747, 0.2094], ["O", 0.3043, 0.8759, 0.6607], ["Er", 0.066, 0.8869, 0.2275], ["Mg", 0.1848, 0.1228, 0.7394], ["Er", 0.9052, 0.826, 0.7107], ["O", 0.4343, 0.6713, 0.5889], ["O", 0.3243, 0.6128, 0.4804], ["Mg", 0.0884, 0.245, 0.2482], ["O", 0.1982, 0.2519, 0.6802], ["Er", 0.2172, 0.9563, 0.3901], ["Er", 0.6433, 0.8035, 0.635], ["O", 0.0567, 0.8107, 0.7693], ["Er", 0.885, 0.6861, 0.5725], ["Er", 0.5115, 0.0246, 0.728], ["N", 0.2007, 0.1323, 0.3554], ["N", 0.9857, 0.2099, 0.5802], ["Er", 0.3907, 0.2072, 0.6581], ["Er", 0.7121, 0.6214, 0.2572], ["Mg", 0.7491, 0.1676, 0.809], ["O", 0.001, 0.0259, 0.7595], ["Mg", 0.9303, 0.6149, 0.7721], ["N", 0.8631, 0.5379, 0.2587], ["Mg", 0.5566, 0.1686, 0.3509], ["O", 0.4029, 0.988, 0.3444], ["O", 0.7191, 0.5535, 0.4056], ["O", 0.2855, 0.0229, 0.2362], ["Er", 0.0828, 0.2124, 0.8339], ["Mg", 0.9019, 0.6764, 0.3711], ["Er", 0.493, 0.0038, 0.6005], ["O", 0.1028, 0.7434, 0.5523], ["O", 0.5516, 0.3235, 0.3169], ["O", 0.686, 0.9781, 0.7754], ["O", 0.9591, 0.0789, 0.446], ["Er", 0.3409, 0.4225, 0.7279], ["N", 0.6958, 0.7927, 0.4551], ["Mg", 0.3097, 0.8978, 0.2787], ["Mg", 0.6979, 0.0277, 0.3034], ["Mg", 0.0345, 0.4389, 0.7796], ["O", 0.0288, 0.473, 0.4937], ["O", 0.3297, 0.0718, 0.7386], ["O", 0.9441, 0.8811, 0.54], ["O", 0.841, 0.2123, 0.68], ["Mg", 0.4127, 0.8366, 0.3841], ["Mg", 0.6344, 0.5213, 0.6651], ["O", 0.2251, 0.4969, 0.7716], ["H", 0.8532, 0.5024, 0.2211], ["H", 0.3456, 0.4187, 0.2253], ["H", 0.2986, 0.732, 0.2096], ["H", 0.6198, 0.9581, 0.2071], ["H", 0.9595, 0.5246, 0.8657], ["H", 0.7159, 0.1074, 0.9084], ["H", 0.5572, 0.409, 0.873], ["H", 0.2087, 0.4163, 0.9142]]}, "structure_after_r2scan": {"lattice_angstrom": [[11.424, 0.0, 0.0], [-5.712, 9.894, 0.0], [0.0, 0.0, 25.655]], "sites_fractional": [["W", 0.1555, 0.7719, 0.0506], ["Se", 0.8204, 0.4388, 0.9866], ["Se", 0.8218, 0.4391, 0.1169], ["W", 0.3209, 0.1047, 0.0516], ["Se", 0.9874, 0.7715, 0.986], ["Se", 0.991, 0.7733, 0.1161], ["W", 0.154, 0.2708, 0.0514], ["Se", 0.8194, 0.9374, 0.9863], ["Se", 0.8217, 0.9397, 0.1151], ["W", 0.3208, 0.6049, 0.0511], ["Se", 0.9877, 0.2717, 0.9859], ["Se", 0.9878, 0.2716, 0.1167], ["W", 0.4868, 0.9372, 0.0518], ["Se", 0.154, 0.6042, 0.9857], ["Se", 0.1542, 0.6051, 0.1162], ["W", 0.4869, 0.4376, 0.0515], ["Se", 0.155, 0.1052, 0.9858], ["Se", 0.1548, 0.1048, 0.117], ["W", 0.6527, 0.7706, 0.0519], ["Se", 0.3207, 0.4377, 0.9862], ["Se", 0.3202, 0.4383, 0.1166], ["W", 0.8208, 0.1061, 0.0512], ["Se", 0.4879, 0.7718, 0.9861], ["Se", 0.4861, 0.7704, 0.1172], ["W", 0.6537, 0.273, 0.0521], ["Se", 0.322, 0.9389, 0.986], ["Se", 0.3206, 0.9375, 0.1168], ["W", 0.8214, 0.6058, 0.052], ["Se", 0.4874, 0.2716, 0.9865], ["Se", 0.4863, 0.2714, 0.1173], ["W", 0.9889, 0.9391, 0.0509], ["Se", 0.6544, 0.605, 0.9867], ["Se", 0.6531, 0.6037, 0.117], ["W", 0.9877, 0.4383, 0.0513], ["Se", 0.6523, 0.1063, 0.9878], ["Se", 0.654, 0.1054, 0.1168], ["O", 0.9744, 0.5094, 0.8251], ["O", 0.534, 0.692, 0.8185], ["Mg", 0.1746, 0.8502, 0.6164], ["O", 0.9953, 0.8397, 0.4104], ["O", 0.6327, 0.1924, 0.7704], ["Er", 0.0619, 0.3111, 0.6502], ["N", 0.4989, 0.4264, 0.4999], ["O", 0.4392, 0.4807, 0.3905], ["N", 0.5176, 0.3546, 0.7165], ["O", 0.1037, 0.7974, 0.3147], ["Er", 0.82, 0.4059, 0.4503], ["Er", 0.519, 0.7821, 0.5089], ["Er", 0.0872, 0.5846, 0.2976], ["Mg", 0.808, 0.0749, 0.6144], ["Er", 0.7348, 0.3145, 0.6961], ["Mg", 0.9863, 0.5541, 0.6543], ["O", 0.7818, 0.4505, 0.6271], ["Er", 0.3445, 0.2143, 0.5303], ["N", 0.006, 0.0254, 0.2582], ["Mg", 0.8671, 0.0605, 0.7249], ["N", 0.6496, 0.9235, 0.2389], ["O", 0.9426, 0.4662, 0.7226], ["Er", 0.329, 0.6601, 0.6776], ["O", 0.2102, 0.2689, 0.49], ["N", 0.5245, 0.6214, 0.7041], ["O", 0.7871, 0.5143, 0.5134], ["Mg", 0.5374, 0.3774, 0.4], ["Er", 0.029, 0.018, 0.5975], ["Er", 0.5118, 0.0849, 0.479], ["N", 0.2929, 0.7158, 0.2526], ["Er", 0.9736, 0.9692, 0.3435], ["Mg", 0.3317, 0.6072, 0.8095], ["Mg", 0.7525, 0.3864, 0.3187], ["O", 0.8015, 0.7648, 0.7985], ["O", 0.0697, 0.3768, 0.2939], ["Mg", 0.553, 0.7858, 0.7477], ["O", 0.8284, 0.2146, 0.4463], ["O", 0.1433, 0.3635, 0.401], ["O", 0.8577, 0.0658, 0.3498], ["Mg", 0.9903, 0.8847, 0.8155], ["Er", 0.6253, 0.5729, 0.7767], ["O", 0.4741, 0.3529, 0.6032], ["Mg", 0.6771, 0.5839, 0.4757], ["Er", 0.3016, 0.4657, 0.3291], ["N", 0.8543, 0.935, 0.6587], ["O", 0.3659, 0.7805, 0.762], ["Mg", 0.2271, 0.8385, 0.7386], ["O", 0.5862, 0.8542, 0.3522], ["N", 0.291, 0.332, 0.2585], ["Er", 0.1581, 0.5697, 0.4255], ["Er", 0.7454, 0.9927, 0.4232], ["O", 0.7805, 0.5893, 0.7244], ["O", 0.236, 0.7848, 0.436], ["Er", 0.0084, 0.2514, 0.4983], ["O", 0.6801, 0.6258, 0.6001], ["Mg", 0.4788, 0.2405, 0.7805], ["Mg", 0.6448, 0.3754, 0.5643], ["O", 0.648, 0.94, 0.574], ["Er", 0.2044, 0.6055, 0.5511], ["N", 0.2403, 0.0465, 0.5962], ["O", 0.5539, 0.1321, 0.6627], ["Mg", 0.3557, 0.4507, 0.4615], ["O", 0.9977, 0.7415, 0.6506], ["O", 0.5237, 0.6108, 0.293], ["O", 0.9563, 0.9972, 0.8633], ["O", 0.6012, 0.2509, 0.4257], ["Er", 0.3331, 0.1809, 0.2908], ["Mg", 0.4893, 0.7591, 0.275], ["Mg", 0.1518, 0.1934, 0.4197], ["O", 0.542, 0.8742, 0.6756], ["Mg", 0.2215, 0.8617, 0.5055], ["N", 0.9509, 0.4935, 0.3769], ["Er", 0.9415, 0.2852, 0.362], ["O", 0.5483, 0.1738, 0.5524], ["O", 0.3761, 0.8561, 0.538], ["O", 0.9469, 0.226, 0.7832], ["Mg", 0.9067, 0.8795, 0.4692], ["O", 0.5701, 0.3994, 0.8298], ["Er", 0.6227, 0.6799, 0.3734], ["Er", 0.7304, 0.8795, 0.8424], ["N", 0.1447, 0.5242, 0.6304], ["O", 0.278, 0.639, 0.3535], ["O", 0.7236, 0.061, 0.8721], ["O", 0.5414, 0.9303, 0.4483], ["O", 0.7297, 0.2038, 0.3267], ["O", 0.2729, 0.2433, 0.7894], ["O", 0.1954, 0.432, 0.8496], ["O", 0.8102, 0.7475, 0.3245], ["Mg", 0.4927, 0.5152, 0.5695], ["O", 0.3078, 0.0476, 0.4717], ["Mg", 0.8229, 0.9276, 0.2238], ["O", 0.8332, 0.7668, 0.2082], ["O", 0.3003, 0.84, 0.6647], ["Er", 0.0514, 0.8673, 0.2401], ["Mg", 0.1931, 0.1016, 0.7366], ["Er", 0.9059, 0.8064, 0.7104], ["O", 0.4367, 0.6553, 0.5856], ["O", 0.3311, 0.605, 0.4798], ["Mg", 0.0898, 0.2307, 0.2566], ["O", 0.2051, 0.2324, 0.6781], ["Er", 0.21, 0.9376, 0.3933], ["Er", 0.6395, 0.779, 0.6326], ["O", 0.0538, 0.789, 0.7687], ["Er", 0.8848, 0.6673, 0.5733], ["Er", 0.5062, 0.0016, 0.7298], ["N", 0.1979, 0.1146, 0.3589], ["N", 0.9926, 0.1878, 0.5799], ["Er", 0.3973, 0.1883, 0.6546], ["Er", 0.7119, 0.6189, 0.2602], ["Mg", 0.7582, 0.1545, 0.806], ["O", 0.0103, 0.0152, 0.7588], ["Mg", 0.9242, 0.5913, 0.7694], ["N", 0.8622, 0.538, 0.2668], ["Mg", 0.5567, 0.156, 0.3575], ["O", 0.3986, 0.9772, 0.3484], ["O", 0.721, 0.5431, 0.4031], ["O", 0.2671, 0.0042, 0.2411], ["Er", 0.0829, 0.19, 0.8262], ["Mg", 0.9076, 0.6672, 0.3705], ["Er", 0.4886, 0.9715, 0.6047], ["O", 0.1016, 0.7214, 0.5556], ["O", 0.5424, 0.3047, 0.3247], ["O", 0.6965, 0.9686, 0.7724], ["O", 0.962, 0.0661, 0.4468], ["Er", 0.348, 0.3963, 0.7255], ["N", 0.6935, 0.7805, 0.4554], ["Mg", 0.3033, 0.885, 0.283], ["Mg", 0.6985, 0.023, 0.3068], ["Mg", 0.0433, 0.4239, 0.7748], ["O", 0.038, 0.4599, 0.4956], ["O", 0.333, 0.0447, 0.7401], ["O", 0.9414, 0.8599, 0.5412], ["O", 0.8462, 0.1972, 0.6763], ["Mg", 0.4132, 0.827, 0.3877], ["Mg", 0.6332, 0.506, 0.664], ["O", 0.2295, 0.4987, 0.7444], ["H", 0.8515, 0.498, 0.2299], ["H", 0.3504, 0.4056, 0.2326], ["H", 0.2947, 0.7219, 0.2126], ["H", 0.618, 0.9606, 0.2094], ["H", 0.991, 0.5274, 0.8616], ["H", 0.7466, 0.1024, 0.9059], ["H", 0.5649, 0.3979, 0.8672], ["H", 0.1903, 0.4398, 0.887]]}, "definitions": "The barrier for holes is the channel's valence edge less the insulator's, and that for electrons is the insulator's conduction edge less the channel's. By our own rule, the glass's valence edge passes over one filled level for every 20 anions, which in oxides usually puts it 0.2 to 0.7 eV under the highest, and with nitrogen can put it further. Its conduction edge passes over up to as many empty levels that are spread over fewer than ten atoms.", "run_times": ["r²SCAN and HSE06 on the channel in our DFT code, 2 runs (3 to 12 atoms): 24 to 45 s each on 16 vCPUs (AMD EPYC, Intel Xeon).", "melt, quench and vibrations of the glass with PET-MAD, 6 runs (111 atoms): 1,550 to 1,617 s each on 4 vCPUs (AMD EPYC).", "r²SCAN relaxation of the glass in our DFT code, 6 runs (111 atoms): 179 to 303 s each on 16 vCPUs (AMD EPYC, Intel Xeon).", "levels of the glass in our DFT code, once with HSE06 and twice with dielectric-dependent PBE0, 6 runs (111 atoms): 250 to 359 s each on 16 vCPUs (AMD EPYC).", "melt and quench of the film with PET-MAD, 16 runs (144 atoms): 1,059 to 2,500 s each on 4 vCPUs (AMD EPYC, Intel Xeon).", "relaxation of the sheet on the film with PET-MAD and D3, 16 runs (180 atoms): 201 to 595 s each on 4 vCPUs (AMD EPYC, Intel Xeon).", "r²SCAN+rVV10 relaxation of the stack in our DFT code, 16 runs (180 atoms): 109 to 325 s each on 16 vCPUs (AMD EPYC, Intel Xeon)."]}